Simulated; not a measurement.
{"formula": "Ca8Pt2Au", "space_group": "Cm", "property": "plasma frequency and Fermi velocity", "method": {"name": "r²SCAN", "program": "The DFT code and BoltzTraP2 26.3.1", "known_error": "In our tests on 28 metals, its plasma frequencies missed the measured ones by 13% in the median and were mostly too high, most of all in the magnets Fe and FeSn, at 1.7 and 2.6 times the measured."}, "notes": ["BoltzTraP2 interpolated the bands from 1294 irreducible k-points. The sums over the Fermi surface are at 300 K, without spin–orbit coupling. The plasma frequency is Drude's, unscreened. All electrons are taken to have one mean free path λ, which isn't calculated. Correlations that make electrons heavier are left out."], "structure": {"cell": {"a": 8.868, "b": 12.993, "c": 6.066, "beta": 105.87}, "sites": [["Ca", "2a", 0, 0, 0], ["Ca", "2a", 0.264, 0, 0.6021], ["Ca", "4b", 0.1271, 0.2733, 0.7945], ["Ca", "4b", 0.3317, 0.3664, 0.3817], ["Ca", "4b", 0.4281, 0.1346, 0.1958], ["Pt", "4b", 0.1332, 0.186, 0.3039], ["Au", "2a", 0.6308, 0, 0.9671]], "relaxed_in": "r²SCAN", "starting_structure": "a calculated one from the Alexandria database"}, "values": {"plasma_frequency_eV": 2.5, "rms_fermi_velocity_1e5_m_per_s": 3.22, "resistivity_times_mean_free_path_1e-16_ohm_m2": 27.4, "lowest_plasma_frequency_eV": 2.37, "highest_plasma_frequency_eV": 2.66, "resistivity_times_mean_free_path_along_best_axis_1e-16_ohm_m2": 24.3, "resistivity_times_mean_free_path_along_worst_axis_1e-16_ohm_m2": 31.0}, "ground_state": {"method": "r²SCAN", "program": "dft", "energy_above_hull_meV_per_atom": 74, "magnetic_order": "none"}, "notes_on_the_results": {"notes": ["The plasma frequency is 2.66 eV at 4° from the normal to the bc plane, 2.47 at 4° from c and 2.37 along b, with a root mean square of 2.50. On their own k-mesh, these sums have 0.71 states per eV and atom at the Fermi level.", "The resistivity times λ is 24.3 × 10⁻¹⁶ Ω m² at 7° from a, 27.6 at 7° from the normal to the ab plane and 31.0 along b, with a harmonic mean of 27.4."]}, "run_times": {"this_property": ["r²SCAN single point with band energies, 7 runs (11 atoms, 150 k-points): from 29 s (bands at 76 k-points) to 2.4 min (bands at 1,294 k-points) on 16 vCPUs (AMD EPYC), summing to 7.5 min.", "BoltzTraP2, band interpolation and Boltzmann transport, 4 runs (11 atoms, 6 bands): from 3 s (76 irreducible k-points) to 7 s (1,294 irreducible k-points) on 4 vCPUs (AMD EPYC), summing to 17 s.", "Together these used 2.0 vCPU-hours."]}}